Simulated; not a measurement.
{"formula": "Ba4AlNbO8", "space_group": "P2_1/c", "property": "refractive index and optical absorption", "method": {"name": "r²SCAN by independent particles, moved to HSE06's gap, without excitons, local fields, phonons or spin–orbit coupling", "program": "dft", "known_error": "In our tests on 54 crystals with direct gaps over 1.2 eV, it missed the refractive index measured below the gap by 3% on average, while Abbe numbers were about a quarter too high, and absorption near the edge was often only half the measured."}, "notes": ["The onsets share the error of HSE06's gap. In our tests on 35 oxides of early transition metals to which it gave over 4 eV, HSE06's gap was always wider than the measured one, mostly an edge of absorption, by 1.0 eV on average.", "Coordinates of k are in the reciprocal axes of the conventional cell.", "The remaining notes are on the crystal's structure and ground state.", "In a wide-gap oxide of Ti, V, Nb, Ta, Mo or W, the gap in r²SCAN is typically 0 to 15% below the measured edge of absorption, by our tests."], "structure": {"cell": {"a": 7.49, "b": 6.034, "c": 20.695, "beta": 98.15}, "sites": [["Ba", "4e", 0.0146, 0.2458, 0.3636], ["Ba", "4e", 0.2074, 0.2244, 0.0462], ["Ba", "4e", 0.3541, 0.7256, 0.2883], ["Ba", "4e", 0.4665, 0.7405, 0.0946], ["Al", "4e", 0.2296, 0.7201, 0.9392], ["Nb", "4e", 0.1556, 0.2404, 0.2111], ["O", "4e", 0.0021, 0.5068, 0.2491], ["O", "4e", 0.0523, 0.7381, 0.3707], ["O", "4e", 0.1536, 0.6952, 0.5128], ["O", "4e", 0.2633, 0.0679, 0.4449], ["O", "4e", 0.2772, 0.0287, 0.6687], ["O", "4e", 0.2833, 0.0105, 0.175], ["O", "4e", 0.3136, 0.2412, 0.7917], ["O", "4e", 0.4241, 0.6487, 0.4196]], "relaxed_in": "r²SCAN", "starting_structure": "a guess, made by putting other elements into another crystal's structure, and relaxing or resizing it with learned potentials"}, "values": {"refractive_index_at_long_wavelengths": 1.94, "electronic_permittivity": 3.76, "refractive_index_at_589_nm": 1.98, "refractive_index_at_589_nm_by_polarisation": {"along a": 1.96, "along b": 1.98, "perpendicular to the ab plane": 1.99}, "birefringence_at_long_wavelengths": 0.025, "birefringence_at_589_nm": 0.027, "abbe_number": 35, "onset_of_direct_absorption_at_1_per_μm_eV": 4.81, "onset_above_band_gap_eV": 0.31, "onset_of_direct_absorption_at_10_per_μm_eV": 5.16, "direct_absorption_at_589_nm_per_μm": 0, "efficiency_of_an_ideal_solar_cell_0.5_μm_thick_by_direct_absorption_percent": 0.0}, "ground_state": {"method": "r²SCAN", "program": "dft", "energy_above_hull_meV_per_atom": 0, "magnetic_order": "none"}, "notes_on_the_results": {"notes": ["Every transition is moved up by 1.01 eV, which makes the least direct gap 4.50 eV, as in HSE06. That is also its band gap.", "The transition across r²SCAN's least direct gap, at the zone-boundary point k = (0.5, 0, 0), is forbidden or nearly so: its Kane energy 2|p|²/m is under 0.01 eV. The first transition at that point whose mean Kane energy is 1 eV or more lies 0.66 eV higher.", "Direct absorption that is under 1 per μm, but can still matter in a thick piece, begins at the least direct gap of 4.50 eV.", "Some polarisation reaches 1 per μm at 4.75 eV, and at 4.90 eV all of them do, a spread of 0.16 eV. The first polarisation lies at 31° from a and the last at 42° from a, 74° apart.", "Up to 12 eV, the mean ε₂, smoothed by 0.1 eV, has peaks of 4.0 at 6.5 eV and 4.7 at 9.4 eV."]}, "run_times": {"this_property": ["HSE06 single point with band energies (56 atoms, 9 k-points, bands at 8 k-points): 53 s on 32 vCPUs (AMD EPYC).", "r²SCAN single point with independent-particle optics (56 atoms, 18 k-points, 495 bands, k·p interpolation between the k-points): 94 s on 16 vCPUs (AMD EPYC).", "r²SCAN single point with independent-particle optics (56 atoms, 18 k-points, 1 k-point for the optics, 193 empty bands): 55 s on 16 vCPUs (AMD EPYC).", "Together these used 68 vCPU-minutes."]}}